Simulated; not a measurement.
{"property": "core-level binding energies and their shifts (XPS)", "surface": "bare monoclinic ZrO₂(-111)", "species": "WF6 (tungsten hexafluoride), adsorbed whole. Its W is bonded to 1 O of the surface; 3 of its F are each bonded to 1 Zr of the surface.", "structure_from": "r²SCAN+rVV10 in our DFT code relaxed it, after a search with a learned potential. It's the lowest structure found in which the adsorbate stays whole, but the search also met a lower product of a reaction. In that functional it lies at -2.63 eV from the clean slab and the free adsorbate.", "series": ["Core levels after adsorption of compounds of W on bare monoclinic ZrO₂(-111), changing the ligands", "Core levels after adsorption of WF6 on bare oxides, changing the oxide", "Core levels after adsorption of WF6 on monoclinic ZrO₂(-111), changing how the surface is ended"], "slab": "The slab was cut from the bulk crystal, with 3 trilayers, of which the lowest is held. Its back is bare and relaxed. Here its cell has 72 O, 36 Zr, W and 6 F in all, on 1.33 nm², which makes 0.75 of the added species per nm².", "definition": "A binding energy is the energy that takes one electron out of that atom's core shell, with the other electrons relaxed and the nuclei held, as in the main line of an X-ray photoelectron spectrum (XPS). It counts from the clean face's vacuum level, with the substrate's own lines held where they are on the clean face, as spectra are aligned in practice. A measured spectrum counts from the sample's Fermi level, and so lies several eV lower, so it's the distances between the lines here, the substrate's included, that compare with one. A shift is this line less the other, so that a positive one is a higher binding energy. Its initial-state part is the change in the depth of the shell's Kohn–Sham level without a hole, and its final-state part is the rest, which is negative where the hole is better screened. Satellites, multiplets and vibrations are left out.", "method": "Plane-wave PAW DFT in VASP 6.6.1, in r²SCAN, HSE06 and PBEsol, all on that one structure, with a cutoff of 450 eV, real-space projectors, Gaussian smearing of 0.05 eV, the Γ point, and the Coulomb kernel cut off across the vacuum. The PAW files are O, Zr_sv, W_sv_GW and F. Each energy is the difference of two self-consistent total energies, with and without the hole (ΔSCF). The hole is spherical and has no spin, and the rest of the core is frozen. The runs have no spin. The electron leaves the slab. Our own classical correction turns the thin slab, with a hole in every cell, into a thick solid with one hole. It treats the hole as a charge in a layered dielectric (after Komsa and Pasquarello, Phys. Rev. Lett. 110, 095505, 2013), whose permittivity is the slab's own answer to a field in r²SCAN. With a hole the bands' fillings are held, with few or no empty bands, so VASP's warnings of too few bands and of their order are expected. The energy is minimised until a step gains under 3 meV, or for at most 16 steps (twice, if those still gain over 30), in PBEsol from the ground state's orbitals, and then in each other functional from the last one's. That aims at the state which grows out of the ground state, though where the hole pulls an empty level down, electrons can drift into it. Charges are Bader's, from critic2, and count the hole's own. They're only a rough guide to a shift, since a hole makes its atom's basin swell, and the border between two atoms of one element moves easily. So a species' gain of Bader electrons overstates what the hole draws from the slab, most of all where its atom is bonded to the surface. A bond here is a distance within about 0.4 Å of the sum of two covalent radii.", "scale": "The calculation gives only differences, so each functional is made to match one measured line of each element, which no shift depends on: W 4f7/2 at 31.4 eV from the Fermi level in tungsten (as given by the X-Ray Data Booklet), with HSE06 made to match r²SCAN on a smaller cell of it; F 1s at 694.31 eV in HF gas (as given by Beach, 1985); Zr 3d5/2 at 178.8 eV from the Fermi level in zirconium (as given by the X-Ray Data Booklet), with HSE06 made to match r²SCAN on ZrCl4 gas instead; O 1s at 539.9 eV in H2O gas (as given by Ozaki et al., 2016). ", "known_errors": "Our lab check was on OH, water and small molecules on oxides, half of them on TiO₂. r²SCAN missed 14 measured shifts between two lines of one element in one sample by 0.30 eV on average, or 11% of their mean size (HSE06 by 0.31 eV and PBEsol by 0.29 eV), and by 1.1 at most, and had the right sign in 14 of the 14 of 0.2 eV or more. It missed 4 distances between lines of unlike elements by 0.34 eV on average, or 0.16% (HSE06 by 0.26 eV and PBEsol by 0.53 eV), and by 0.5 at most. That met our own marks. It had no case like this one, with such a species on this sort of substrate, so these values' errors may be larger. A transition metal's own line in a compound is less sure: r²SCAN missed 6 measured shifts of Ti, Cr, Fe and Co between gases by 0.45 eV on average, or 18% (HSE06 by 0.30 eV). The scale of W and Zr is set in a metallic crystal, and carries over to other materials less well. On such scales r²SCAN's binding energies of gases were off from measurements by -0.1 to +0.1 eV for Sn, -1.2 to -0.3 eV for Ti, -1.1 to -0.3 eV for Cr, +0.3 to +0.4 eV for Fe and +0.2 to +0.9 eV for Co (at most 0.3%), and no other element was tested. A distance between such a line and another element's has that error too, and shifts between like compounds should be surer. On the molecules by which we chose the PAW files, r²SCAN's shifts differed on average from those of all-electron PySCF, whose whole core relaxes, by 0.07 eV for W (1%; 4 molecules; 0.03 eV in the final-state part alone), 0.03 eV for F (3%; 8 molecules; 0.01 eV in the final-state part alone), 0.05 eV for Zr (2%; 4 molecules; 0.05 eV in the final-state part alone) and 0.03 eV for O (2%; 8 molecules; 0.05 eV in the final-state part alone). In tests on a few insulators and semiconductors, a line moved by 0.03 eV on average and 0.16 at most with the holes twice as far apart, at the same coverage (21 holes, in PBEsol); by 0.03 eV on average and 0.10 at most with a thicker slab (9 holes, in PBEsol); by 0.01 eV on average and 0.08 at most with a finer k-mesh (15 holes, in PBEsol); by 0.03 eV on average and 0.13 at most with a cutoff of 600 eV and exact projectors (9 holes, in r²SCAN). Between our thin slabs of one compound, the distance of the substrate's own lines from each other varies by up to about 0.4 eV (0.7 in SrTiO₃). No shift of a surface species from a free molecule was checked against measurements, and such a one also has the error of the face's vacuum level. The lines are for this coverage, and include the field of the species in the other cells. In three PBEsol tests outside metals, a quarter of the coverage moved a line by 0.14 to 0.37 eV, or 14 to 27% of the species' change to the vacuum level. A line also depends on its structure: bonds 0.02 Å shorter moved one molecule's Hf 4f by 0.22 eV.", "substrate": {"about": "Its own lines are of a hole on one atom near the clean slab's middle, which is only 4 Å under its outermost atoms, moved by their initial-state shifts to the mean of that element's atoms there.", "binding_energy_eV": {"Zr 3d5/2": {"r²SCAN": 186.73, "HSE06": 186.76, "PBEsol": 186.43}, "O 1s": {"r²SCAN": 535.15, "HSE06": 535.18, "PBEsol": 535.34}}, "standard_deviation_of_those_atoms'_levels_in_r²SCAN_eV": {"Zr": 0.09, "O": 0.29}, "electronic_permittivity_in_the_slab's_middle_in_r²SCAN": 4.9, "change_of_the_vacuum_level_from_the_clean_face's_in_r²SCAN_eV": 0.57}, "lines": [{"line": "W 4f7/2", "atom": "W1", "which_is": "W in WF6, bonded to 6 F, and to O of the surface", "atoms_like_it_with_itself": 1, "bond_lengths_ang": {"F": [1.82, 1.83, 1.85, 1.99, 1.99, 2.08], "surface O": [1.86]}, "height_over_the_clean_face's_outermost_heavy_atom_ang": 1.5, "doubt": "Its energy was slow to settle, probably as electrons drifted into a level that the hole pulls down. So every functional's value may include some or all of that transfer, and a measured line may be split, or lie higher. The functionals differ by over 1 eV, which is far more than usual.", "binding_energy_eV": {"r²SCAN": 42.68, "HSE06": 43.38, "PBEsol": 42.07}, "shifts": [{"from": "free WF6's W bonded to 6 F", "eV": {"r²SCAN": -3.19, "HSE06": -3.07, "PBEsol": -3.11}, "initial-state_part_in_r²SCAN_eV": -0.87, "final-state_part_in_r²SCAN_eV": -2.32}], "in_r²SCAN": {"bader_charge_without_and_with_the_hole_e": [3.32, 3.11], "species'_gain_of_bader_electrons_with_the_hole": 0.64, "correction_for_the_hole's_images_already_included_eV": 2.36}}, {"line": "F 1s", "atom": "F2", "which_is": "F in WF6, bonded to W, and to Zr of the surface", "atoms_like_it_with_itself": 3, "bond_lengths_ang": {"W": [1.99], "surface Zr": [2.23]}, "height_over_the_clean_face's_outermost_heavy_atom_ang": 1.2, "binding_energy_eV": {"r²SCAN": 690.9, "HSE06": 690.94, "PBEsol": 690.86}, "shifts": [{"from": "free WF6's F bonded to W", "eV": {"r²SCAN": -2.49, "HSE06": -2.51, "PBEsol": -2.48}, "initial-state_part_in_r²SCAN_eV": -1.16, "final-state_part_in_r²SCAN_eV": -1.33}], "in_r²SCAN": {"bader_charge_without_and_with_the_hole_e": [-0.69, 0.0], "species'_gain_of_bader_electrons_with_the_hole": 0.21, "range_of_the_like_atoms'_initial-state_shifts_from_this_one_eV": [-0.19, 0.0], "correction_for_the_hole's_images_already_included_eV": 2.46}}, {"line": "F 1s", "atom": "F3", "which_is": "F in WF6, bonded to W", "atoms_like_it_with_itself": 1, "bond_lengths_ang": {"W": [1.85]}, "height_over_the_clean_face's_outermost_heavy_atom_ang": 3.0, "doubt": "Its energy was slow to settle, probably as electrons drifted into a level that the hole pulls down. So every functional's value may include some or all of that transfer, and a measured line may be split, or lie higher. ", "binding_energy_eV": {"r²SCAN": 690.57, "HSE06": 690.65, "PBEsol": 690.56}, "shifts": [{"from": "free WF6's F bonded to W", "eV": {"r²SCAN": -2.82, "HSE06": -2.8, "PBEsol": -2.78}, "initial-state_part_in_r²SCAN_eV": -1.44, "final-state_part_in_r²SCAN_eV": -1.38}], "in_r²SCAN": {"bader_charge_without_and_with_the_hole_e": [-0.57, 0.06], "species'_gain_of_bader_electrons_with_the_hole": 0.33, "correction_for_the_hole's_images_already_included_eV": 2.69}}, {"line": "F 1s", "atom": "F4", "which_is": "F in WF6, bonded to W", "atoms_like_it_with_itself": 2, "bond_lengths_ang": {"W": [1.83]}, "height_over_the_clean_face's_outermost_heavy_atom_ang": 1.9, "doubt": "Its energy was slow to settle, probably as electrons drifted into a level that the hole pulls down. So every functional's value may include some or all of that transfer, and a measured line may be split, or lie higher. ", "binding_energy_eV": {"r²SCAN": 691.1, "HSE06": 691.18, "PBEsol": 691.05}, "shifts": [{"from": "free WF6's F bonded to W", "eV": {"r²SCAN": -2.3, "HSE06": -2.27, "PBEsol": -2.29}, "initial-state_part_in_r²SCAN_eV": -0.74, "final-state_part_in_r²SCAN_eV": -1.56}], "in_r²SCAN": {"bader_charge_without_and_with_the_hole_e": [-0.55, 0.06], "species'_gain_of_bader_electrons_with_the_hole": 0.28, "correction_for_the_hole's_images_already_included_eV": 2.55}}, {"line": "Zr 3d5/2", "atom": "Zr5", "which_is": "surface Zr bonded to 6 O, and to F of the species", "atoms_like_it_with_itself": 3, "bond_lengths_ang": {"O": [2.04, 2.06, 2.07, 2.1, 2.28, 2.3], "species F": [2.3]}, "height_over_the_clean_face's_outermost_heavy_atom_ang": -1.1, "binding_energy_eV": {"r²SCAN": 186.95, "HSE06": 187.01, "PBEsol": 186.62}, "shifts": [{"from": "the substrate's own line", "eV": {"r²SCAN": 0.22, "HSE06": 0.25, "PBEsol": 0.2}, "initial-state_part_in_r²SCAN_eV": 0.09, "final-state_part_in_r²SCAN_eV": 0.13}], "in_r²SCAN": {"bader_charge_without_and_with_the_hole_e": [2.65, 2.72], "range_of_the_like_atoms'_initial-state_shifts_from_this_one_eV": [-0.31, 0.11], "correction_for_the_hole's_images_already_included_eV": 2.18}}, {"line": "O 1s", "atom": "O6", "which_is": "surface O bonded to 3 Zr, and to W of the species", "atoms_like_it_with_itself": 1, "bond_lengths_ang": {"Zr": [2.3, 2.4, 2.56], "species W": [1.86]}, "height_over_the_clean_face's_outermost_heavy_atom_ang": -0.3, "binding_energy_eV": {"r²SCAN": 536.91, "HSE06": 537.03, "PBEsol": 536.96}, "shifts": [{"from": "the substrate's own line", "eV": {"r²SCAN": 1.76, "HSE06": 1.85, "PBEsol": 1.62}, "initial-state_part_in_r²SCAN_eV": 1.44, "final-state_part_in_r²SCAN_eV": 0.32}], "in_r²SCAN": {"bader_charge_without_and_with_the_hole_e": [-1.18, -0.76], "correction_for_the_hole's_images_already_included_eV": 2.41}}], "agreement_of_the_functionals": {"shifts_whose_sign_they_agree_on": 6, "shifts_whose_sign_they_disagree_on": 0, "their_mean_span": "0.09 eV, or 4% of the shifts' mean size"}, "clean_face's_top_atoms'_binding_energies_in_r²SCAN_eV": ["O bonded to 2 Zr, 0.0 Å deep: 534.21", "Zr bonded to 6 O, 1.4 Å deep: 186.75", "O bonded to 3 Zr, 0.4 Å deep: 534.88", "Zr bonded to 7 O, 1.4 Å deep: 186.50", "O bonded to 4 Zr, 2.1 Å deep: 535.05", "O bonded to 3 Zr, 0.9 Å deep: 534.73", "O bonded to 3 Zr, 2.5 Å deep: 534.99"], "structure": {"about": "In Å, with z along the outward normal. The atoms with lines are numbered, and the rest of the species and the slab's nearest atoms follow.", "cell_ang": [[11.97, 0.0, 0.0], [-4.981, 11.115, 0.0], [0.0, 0.0, 22.0]], "atoms": ["W1 0.00 0.00 0.00", "F2 0.44 1.91 -0.37", "F3 -0.75 0.82 1.48", "F4 -1.22 -1.32 0.37", "Zr5 0.74 -2.07 -2.64", "O6 0.18 0.02 -1.85", "F 0.97 -1.69 -0.38", "F 1.54 0.13 0.96", "F -1.78 0.79 -0.73", "O 0.72 -2.29 -4.67", "O -0.53 -3.57 -2.00", "O 1.95 -3.74 -2.49", "O 2.72 -1.36 -2.68", "Zr -1.91 0.60 -2.88", "Zr 1.37 2.23 -2.38", "O -1.31 -1.39 -3.39", "O 0.17 4.08 -2.03", "O -0.56 2.08 -3.54", "O 2.86 1.21 -1.53", "O -3.82 0.05 -2.62", "O -3.02 2.40 -2.82", "O -3.49 -2.47 -1.54", "O 2.20 1.29 -4.00", "Zr 3.87 -3.13 -2.98", "Zr 0.62 -5.43 -2.42", "Zr -2.41 -3.34 -2.95", "Zr -1.03 -1.36 -5.54", "O 2.61 3.80 -2.47"]}, "run_times": ["the ground state of a slab in VASP, in PBEsol and then r²SCAN and then HSE06, with its answer to a field (115 atoms): 4,226 s on 16 vCPUs (Intel Xeon).", "a core hole of a slab in VASP, in PBEsol and then r²SCAN and then HSE06, 6 runs (115 atoms): 2,426 to 2,896 s each on 16 vCPUs (AMD EPYC, Intel Xeon)."]}